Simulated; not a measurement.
{"formula": "YHSe", "space_group": "P-6m2", "property": "Pockels effect", "method": {"name": "r²SCAN perturbation theory for χ⁽²⁾, the Raman tensors, the Born charges and the vibrations at Γ, in a clamped cell at 0 K and at low optical frequency", "program": "The DFT code, with our own scripts for combining those by Veithen, Gonze and Ghosez's formula", "known_error": "In our tests on ten bulk crystals with gaps over 1.5 eV in r²SCAN, a main entry was typically 16% from the measured one and 0.6 to 1.3 times it, but three or four times off against films of AlN and GaN, and other entries were rougher."}, "notes": ["r is in Voigt's notation, with x along a and z along c. Symmetry gives the entries that aren't listed, and all change sign in the inverted crystal.", "Each largest value is over all polarisations of the light and directions of the field. The field's sense, which isn't given, is the one that makes r positive, and its parts' signs follow that.", "A field E changes the refractive index n by −n³rE/2.", "The remaining notes are on the crystal's structure and ground state.", "The gap in r²SCAN is typically 20 to 30% too narrow, by our tests."], "structure": {"cell": {"a": 3.839, "c": 3.919}, "sites": [["Y", "1a", 0, 0, 0], ["H", "1c", "1/3", "2/3", 0], ["Se", "1f", "2/3", "1/3", 0.5]], "relaxed_in": "r²SCAN", "starting_structure": "a calculated one from the Materials Project"}, "values": {"largest_r_pm_per_V": 1.34, "largest_n3r_pm_per_V": 29.3, "largest_n3r_over_the_permittivity_along_the_field_pm_per_V": 2.22, "of_the_largest_r": {"light_polarised": "along a", "field": "at θ = 90° from z and φ = 90° from x", "electrons_part_pm_per_V": 0.69, "ions_part_pm_per_V": 0.65, "clamped_permittivity_along_the_field": 13.2, "vibrations_that_give_most": [{"frequency_cm-1": 183, "part_pm_per_V": 0.72, "kinetic_energy": "53% on Se and 47% on Y"}]}, "r_pm_per_V": {"r22": 1.34}, "electrons_parts_pm_per_V": {"r22": 0.69}, "ions_parts_pm_per_V": {"r22": 0.65}, "refractive_indices_for_light_polarised": {"across c": 2.796, "along c": 2.8}}, "ground_state": {"method": "r²SCAN", "program": "dft", "energy_above_hull_meV_per_atom": 0, "magnetic_order": "none"}, "notes_on_the_results": {"notes": ["The electrons' response keeps r²SCAN's own gap, which is about 2.1 eV on its k-mesh, though a mesh can miss the band edges. The cell is clamped, as above its acoustic resonances, so the part that a piezoelectric strain adds is left out.", "The product n³r is largest for about the same light and field as r.", "The ratio of n³r to the clamped permittivity along the field is largest for about the same light and field as r.", "The remaining notes are on the crystal's structure and ground state.", "An estimate puts this formula's other structure higher. It rests on a stored DFT result in the DFT code's r²SCAN+rVV10, shifted by a fit to the scale of the DFT code's r²SCAN. Only the shift depends on a structure that a learned potential relaxed."]}, "run_times": {"this_property": ["r²SCAN DFPT Raman tensors and χ⁽²⁾ with their ground state (3 atoms, 6×6×6 k-mesh, 10×10×10 k-mesh for the density and further k-points of its own for the field's response): 18 s on 16 vCPUs (AMD EPYC).", "r²SCAN DFPT Γ-point phonons, permittivity and Born charges with their ground state (3 atoms, 7×7×7 k-mesh, further k-points of its own for the field's response): 17 s on 4 vCPUs (AMD EPYC).", "Together these used 5.9 vCPU-minutes."]}}